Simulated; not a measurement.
{"formula": "Mg3Zn7Ga2", "space_group": "R-3m", "property": "optical response and colour of a metal", "method": {"name": "r²SCAN", "program": "dft", "known_error": "In our tests on 21 metals, its reflectance near 633 nm missed the measured one by 4 percentage points in the median, but by 19 to 28 in copper, TiN and AuAl₂, and in an earlier test by 38 in VN."}, "notes": ["The spectrum is that of independent particles, without local fields or spin–orbit coupling. The free electrons' damping isn't calculated, but taken as 0.1 eV. The transitions between bands are smeared by 0.1 eV, and their lifetimes, which would smooth peaks and dips, are left out.", "A reflectance is a flat surface's at normal incidence, and the colour is that of its mirror reflection in daylight. They and ε are means over polarisations. The film is free-standing and has that mean ε, and the sunlight is AM1.5G. The sphere is far smaller than the wavelength, and a value for a range is a mean over photon energy. The dip is the lowest clear local minimum from 390 to 750 nm, and its place is only rough.", "The lowest plasmon is taken as the first energy at which ε₁ rises through zero with an ε₂ under 2, or under 5 if that zero is sharp. The strongest peak of energy loss can lie far higher. Over 8 eV ε₁ often grazes zero, so the plasmon can be many eV wide, and another zero could have counted. Its energy hasn't been tested against measurement."], "values": {"unscreened_plasma_energy_of_free_electrons_eV": 6.23, "least_unscreened_plasma_energy_over_polarisations_eV": 5.88, "polarisation_of_plasmon_and_onset": "none, as they are those of the mean ε", "lowest_plasmon_eV": 12.71, "interband_onset_eV": null, "reflectance_percent": {"450 nm": 81, "550 nm": 79, "633 nm": 79, "650 nm": 79}, "permittivity_at_633_nm": {"ε1": -27, "ε2": 30}, "dip_in_reflectance": {"wavelength_nm": 580, "reflectance_percent": 78}, "interband_ε2": {"0.5 eV": 147, "0.75 eV": 112, "1 eV": 89, "1.25 eV": 68, "1.5 eV": 44, "2 eV": 29, "3 eV": 11, "5 eV": 1.9}, "plasmonic_quality_−ε1/ε2_at_633_nm": 0.91, "colour_CIELAB": {"L*": 91, "a*": 0, "b*": -2, "C*": 2}, "sunlight_absorbed_by_an_opaque_piece_percent": 19, "daylight_through_a_10_nm_film_percent": 11, "width_of_hyperbolic_range_eV": 0.0, "absorption_of_a_small_sphere_in_water_um2_per_um3": {"400 to 700 nm": 6.3, "700 to 1350 nm": 1.7}, "mean_interband_ε2_from_800_to_2500_nm": 89}, "structure": {"cell": {"a": 5.217, "c": 25.208}, "sites": [["Mg", "3a", 0, 0, 0], ["Mg", "6c", 0, 0, 0.1416], ["Zn", "3b", 0, 0, 0.5], ["Zn", "18h", 0.1635, 0.8365, 0.247], ["Ga", "6c", 0, 0, 0.3338]], "relaxed_in": "r²SCAN", "starting_structure": "a calculated one from the Alexandria database"}, "ground_state": {"method": "r²SCAN", "program": "dft", "energy_above_hull_meV_per_atom": 72, "magnetic_order": "none"}, "notes_on_the_results": {"notes": ["The free electrons' plasma energy is 6.23 eV (6.4 across c and 5.9 along c). With the transitions between bands, the lowest plasmon lies at 12.71 eV, where the mean ε₁ rises through zero and ε₂, with the free electrons' part, is 0.45.", "The mean ε₂ of the transitions between bands is already over 1 at 0.3 eV, the lowest energy that is looked at, so no onset is given. A clear window, in which it stays under 1 just above the plasmon, is looked for only where the plasmon lies under 5 eV.", "At 633 nm, depending on the polarisation, it reflects 80% across c and 76% along c, a contrast of 4 points.", "The absorption of a small sphere of it in water has no strong, clear peak between 0.5 and 5 eV, but rises to 70 μm² per μm³ by 5 eV. The sphere's plasmon needs ε₁ near −3.5 and a small ε₂."]}, "run_times": {"this_property": ["r²SCAN single point with independent-particle optics (12 atoms, 338 k-points, 169-point k-mesh for the optics, 133 bands, k·p interpolation between the k-points): 2.3 min on 4 vCPUs (AMD EPYC)."]}}